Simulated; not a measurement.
{"fragment": "N", "formula": "N", "face": "CoSi(100)", "about": "Part of a network of reactions for the thermal atomic layer deposition of CoSi on itself. The slab was cut from the crystal at rev-vdW-DF2's lattice (a = 4.419 Å), and is 7.5 Å thick, with its lowest 50% of atoms held and Co and Si outermost. In rev-vdW-DF2 it had the lowest surface energy, by only 1 to 3%, of 29 endings of 6 low-index faces that aren't polar, each in its smallest cell, at chemical potentials midway between those of the film's equilibria with its two neighbouring solids. In rev-vdW-DF2's tests of this slab with Cl, CO and an adatom, a finer k-mesh than the energies' moved an energy of adsorption by up to 0.008 eV (0.5%), a wider cell (where the site was the same) by 0.005 eV (0.3%), and more held layers by 0.01 eV (0.7%), where the percentages are of those energies' mean size. The clean slab has no moment in rev-vdW-DF2, but r²SCAN+rVV10 has a magnetic state that is 20 meV an atom lower, which isn't used.", "method": "Plane-wave PAW DFT. rev-vdW-DF2 made the structures and vibrations, from starts that learned potentials proposed, and r²SCAN+rVV10, optB88-vdW and RPBE are single points on those structures. optB88-vdW is close kin to rev-vdW-DF2, so their agreement shows little, and RPBE has no dispersion, so it binds large fragments too weakly. A star marks what is adsorbed. Each fragment is alone in its cell on a clean face, where a film that grows is crowded and rough. Energies are electronic, with no zero-point energy unless they say so. The slab is Co48Si48, with its lowest 48 atoms held, in a cell of 1.17 nm² by 22.5 Å, with a dipole correction. Its k-mesh is 2×2 shifted for structures and 3×3 for energies, which are extrapolated from a Gaussian smearing of 0.2 eV. Each energy had a search for lower electronic states. rev-vdW-DF2's also tested for a magnet, and the other methods have spin only where it found one. Free molecules and solids were relaxed in rev-vdW-DF2 too, in cells and meshes of their own, and each method has one cutoff for them and the slab. Atoms count as bonded within 1.22 times the sum of their covalent radii plus 0.1 Å, and hollows of different stacking aren't told apart. Wavenumbers are with the slab held still, so by the reduced mass the stretch of a bond to one of its atoms is too low, by up to about half where that atom is much the lighter.", "search": "The learned potential PET-MAD relaxed 32 starts, which were made by docking it at random sites. Another learned potential relaxed 48 more starts. DFT relaxed 2 of the proposed structures.", "known_errors": ["Against 9 binding energies of H, O and small molecules on Ru, Rh and Ir, derived from measurements, the mean absolute error was 0.33 eV (29% of the mean size) in rev-vdW-DF2, 0.49 (43%) in r²SCAN+rVV10, 0.33 (29%) in optB88-vdW and 0.29 (25%) in RPBE. In rev-vdW-DF2, all of them were too strong. RPBE's error is mostly that of NH₃ and two alkanes, which it binds too weakly or not at all. In rev-vdW-DF2, 7 differences between them of over 0.2 eV (0.61 on average) were 25% off, and 100% had the right sign. So rev-vdW-DF2 missed our pass mark (0.2 eV and 25%, with differences under 50% off and 85% right in sign). Trends between faces are barely tested. No measured case had a halogen, a precursor or a large ligand, or was on Mo or a compound.", "A random 75 early fragments were searched again, about three times as hard and from another seed. In rev-vdW-DF2 that found a state over 0.1 eV lower (3% of a mean formation energy) in 6 of them, by at most 0.8 eV. The larger ones among them had had about 50 to 65 starts on PET-MAD, where later ones have 112."], "formation_energy_eV": {"reaction": "NH3(g) → N* + 1.5 H2(g)", "rev-vdW-DF2": 0.79, "r²SCAN+rVV10": 0.77, "optB88-vdW": 0.69, "RPBE": 1.18, "range": "0.49 eV, 57% of their mean size (0.10 eV without RPBE)", "signs": "agree"}, "in_rev-vdW-DF2": {"bonded": "N to 1 Co and 2 Si", "bonds_to_the_slab_Å": {"N1–Si(s)": [1.72, 1.78], "N1–Co(s)": [2.04]}, "bader_charge_e": -1.89, "work_function_eV": {"clean": 4.79, "with_it": 4.89}, "d_band_centre_of_the_bonded_atoms_when_clean_eV": -1.05, "moment_of_the_cell_μB": 0.6, "largest_move_of_a_slab_atom_Å": 0.28, "wavenumbers_cm-1": "225 466 711", "poses_and_their_eV_above_it_on_the_structures_mesh": [["N to 1 Co and 2 Si", 0.0], ["N to 1 Co and 2 Si", 0.1]], "structure_Å": "N1 0.00 0.00 0.56; Si(s) 0.25 -1.28 -0.64; Si(s) -0.29 1.62 0.07; Co(s) 1.91 0.36 -0.06"}, "notes_on_the_results": {"doubts": ["It has a moment, but r²SCAN+rVV10 would make the whole slab a magnet. So that method ran without spin, and its energy includes rev-vdW-DF2's change with spin, of -0.01 eV."]}, "run_times": ["a search for a fragment's poses with the learned potential PET-MAD (97 atoms): 77 s on 16 vCPUs (AMD EPYC).", "relaxations with a learned potential, and not DFT (97 atoms): 5 s on one shared H100.", "rev-vdW-DF2 relaxation of a slab, 3 runs (96 to 97 atoms): 26 to 79 s each on 16 vCPUs (AMD EPYC).", "rev-vdW-DF2 single point on a slab, with a search for lower electronic states, 4 runs (96 to 97 atoms): 20 to 689 s each on 16 vCPUs (AMD EPYC).", "r²SCAN+rVV10 single point on a slab, with a search for lower electronic states, 2 runs (96 to 97 atoms): 140 to 159 s each on 16 vCPUs (AMD EPYC).", "optB88-vdW single point on a slab, with a search for lower electronic states, 2 runs (96 to 97 atoms): 38 to 1,325 s each on 16 vCPUs (AMD EPYC).", "RPBE single point on a slab, with a search for lower electronic states, 2 runs (96 to 97 atoms): 33 to 941 s each on 16 vCPUs (AMD EPYC).", "rev-vdW-DF2 force constants of an adsorbate by finite differences in the DFT code (97 atoms): 152 s on 16 vCPUs (AMD EPYC)."]}